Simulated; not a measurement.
{"formula": "YBO3", "space_group": "R-3c", "property": "orbital make-up of the electronic states", "method": {"name": "r²SCAN, with Löwdin's projections of the states", "program": "our DFT code", "known_error": "In our tests on 61 crystals, our DFT code and VASP agreed within 0.05 eV on a centre and 1 point on a share nine times in ten, but another choice of orbitals often changes a share by 10 to 60% of itself, and typically moves a centre by 0.1 eV, or by 0.3 for an early metal's d and 0.7 for a metal's p."}, "notes": ["Our DFT code projects the states on free atoms' orbitals, made orthogonal by Löwdin's method, and our own script averages over energy, so counts and shares are approximate.", "A shell's centre is the mean energy of the middle 80% of its filled states, over all its element's atoms, and its marks are the means around their 10% and 90% points. Its count includes its share of the bonds, so a formally empty shell has one too.", "What a shell has below the lowest energy that is counted, as in the 2s bands of N, O and F, is left out, so its count can be short.", "Energies are from the valence-band top, and states are counted down to −12 eV. A shell may have gaps between its marks, so its centre is a mean and needn't be a level. Weight in a distant band can pull a mark far out, and the centre too.", "The shares of the highest filled and the lowest empty state are means over any states that are degenerate with them. Those within 0.3 eV can differ, since a flatter band nearby can outweigh that state.", "The rest of the states lies in shells that aren't named, such as most elements' outer s, or in no orbital, as between the atoms. Most metals' empty p shells aren't projected on, so their neighbours' counts and shares take in part of that weight.", "The d shell of Y is wide enough to take in part of the neighbours' states, so its weight in the filled states can be too high.", "The remaining notes are on the crystal's structure and ground state.", "The gap in r²SCAN is typically 20 to 30% too narrow, by our tests."], "values": {"filled_shells": {"Y 4d": {"electrons_per_atom": 1.1, "centre_eV": -3.01, "lower_mark_eV": -5.3, "upper_mark_eV": -1.0}, "B 2p": {"electrons_per_atom": 1.0, "centre_eV": -4.19, "lower_mark_eV": -4.8, "upper_mark_eV": -3.1}, "O 2p": {"electrons_per_atom": 4.9, "centre_eV": -2.48, "lower_mark_eV": -5.2, "upper_mark_eV": -0.5}}, "shares_within_0.3_eV_of_the_valence_band_top_percent": {"O 2p": 96, "Y 4d": 2, "the rest": 2}, "shares_within_0.3_eV_of_the_conduction_band_bottom_percent": {"Y 4d": 91, "O 2p": 3, "B 2p": 1, "the rest": 5}, "shares_of_the_highest_filled_state_percent": {"O 2p": 98, "the rest": 2}, "shares_of_the_lowest_empty_state_percent": {"Y 4d": 95, "O 2p": 1, "B 2p": 1, "the rest": 3}}, "structure": {"cell": {"a": 4.975, "c": 16.631}, "sites": [["Y", "6b", 0, 0, 0], ["B", "6a", 0, 0, 0.25], ["O", "18e", 0.277, 0, 0.25]], "relaxed_in": "r²SCAN", "starting_structure": "a calculated one from the Alexandria database"}, "ground_state": {"method": "r²SCAN", "program": "our DFT code", "energy_above_hull_meV_per_atom": 32, "magnetic_order": "none"}, "notes_on_the_results": {"notes": ["The remaining notes are on the crystal's structure and ground state.", "The crystal lies 32 meV per atom above another structure of this formula, one from the Materials Project in space group Cmcm."]}, "run_times": {"this_property": ["Our DFT code, r²SCAN single point with density of states (10 atoms, 6×6×6 k-mesh, 13×13×13 k-mesh for the density of states): 5 s on 16 vCPUs (AMD EPYC)."]}}